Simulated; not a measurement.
{"molecule": "Ir(allyl)(CO)", "what": "How (allyl)(carbonyl)iridium ionises, takes up an electron and breaks into ions, in the gas", "formula": "C4H5IrO", "ligands": {"allyl": "allyl", "CO": "carbonyl"}, "about": "Each species is calculated as one molecule in vacuum, in its lowest form found. Molecules are chosen to fill series, and some have never been made.", "series": ["The ions of M(allyl)(CO), in the gas", "The ions of Ir(CO)X, in the gas", "The ions of Ir(allyl)(CO)ₙ, in the gas", "Ions by the loss of allyl from M(allyl)(CO), in the gas", "Ions by the loss of X from Ir(CO)X, in the gas", "Ions by the loss of allyl from Ir(allyl)(CO)ₙ, in the gas", "Ions by the loss of CO from M(allyl)(CO), in the gas", "Ions by the loss of CO from Ir(CO)X, in the gas", "Ions by the loss of CO from Ir(allyl)(CO)ₙ, in the gas"], "method": {"program": "PySCF 2.15.1, with density fitting. Our own code converges most of its orbitals, by direct minimisation, moves the atoms, and does some of its sums in a faster order.", "structures": "Relaxed in ωB97X-D3(BJ) and def2-TZVP (def2-SVP on C and H past 12 atoms), with core potentials beyond Kr, and with diffuse s and p functions for an anion. Differences of its forces gave the harmonic vibrations. Hirshfeld's charges and spins rest on spherical, spin-restricted Hartree–Fock atoms in their ground configurations, with fractional fillings.", "search": "A neutral's shapes, conformers and spins were searched with the learned potential OrbMol-v2, and then with DFT. Each ion was relaxed in its likely spins, first in def2-SVP, from the neutral's structure, from forms that the potential proposed and, with up to 8 atoms, from stretched and bent ones. It's the lowest form that any start reached, even if its bonds changed. Other isomers weren't searched for, and may lie lower.", "energies": "Differences of single points on those structures, with all electrons and scalar relativity (X2C), in x2c-TZVPPall with diffuse s, p and d functions (on H, x2c-TZVPall with a diffuse s). Each electronic state is the lowest found in ωB97X-D3(BJ), and the other methods start from it. Open shells are unrestricted, and so is a singlet where that was found to lower it. The main method is ωB97M-V, whose VV10 term is added after convergence, and B2GP-PLYP is a double hybrid. Each species has the spin that is lowest in ωB97M-V, unless all three other functionals put another lower. PBE0, and r²SCAN more so, tend to spread a hole or an extra electron too widely, which makes such ions too stable. An anion counts only if it holds its electron, in ωB97M-V and at its own structure, since the energy of one that doesn't depends on the basis.", "CCSD(T)": "On BHandHLYP's determinant of the same state, in x2c-QZVPPall with diffuse s to f functions (on H, x2c-TZVPPall with diffuse s and p). The empty orbitals are cut to the natural ones with fillings over about 10⁻⁴, and MP2 adds the rest. The valence is correlated, with the outer core of groups 1 to 12 and the filled d shell of groups 13 and 14. It isn't extrapolated to a complete basis.", "shared_terms": "Every method's value includes the same spin–orbit shift, from two-component X2C with Boettger's screening, in a split-valence basis, with 30% exact and 70% non-collinear Slater exchange, whose spin part is scaled where a transition metal's spin would otherwise change. In tests that scaling itself lowered a state by up to 0.14 eV (2% of an ionisation energy), and which states had it isn't recorded. The shift can also miss much of a degenerate level's lowering, which matters most in small radicals of heavy metals. Adiabatic values and thresholds are for 0 K, with the same unscaled zero-point energies. Vertical ones have none. An affinity is positive where the anion lies below the neutral.", "neutrals_whose_search_was_refined_in_PBE0-D3(BJ)_in_dft": ["Ir(allyl)(CO)", "allyl", "Ir(allyl)", "CO"]}, "checks_against_measurements": ["On 24 measured vertical ionisation energies of transition metals' compounds (d⁰ and d¹⁰ halides and oxides, metallocenes and two carbonyls), ωB97M-V is off by a mean of 0.22 eV (2.3%), which passes the limit of 5% that was set beforehand, as do its trends. It had no case like this one, so this counts as unchecked.", "On 23 measured adiabatic ionisation energies of transition metals' compounds (small oxides, carbonyls, Cp compounds and three monofluorides), ωB97M-V is off by a mean of 0.22 eV (2.9%), which passes the limit of 5% that was set beforehand, as do its trends. It had no case like this one, so this counts as unchecked.", "On 36 measured adiabatic electron affinities of transition metals' compounds (mostly oxides and carbonyls, with only two halides), ωB97M-V is off by a mean of 0.20 eV (9.8%), which passes the limit of 12% that was set beforehand, as do its trends. It had no case like this one, so this counts as unchecked.", "On 14 measured vertical detachment energies (two thirds of them of metal halides' closed-shell anions), ωB97M-V is off by a mean of 0.13 eV (2.7%), but that is too few to judge. It gave no value for 1 more. Its mean signed error is -2.0%, and its largest is 0.22 eV. Its differences between related molecules are 17% off, and 5 of the 5 that are clearly not zero have the right sign. The other methods' mean errors are PBE0-D3(BJ) 11.1% on 14, r²SCAN-D4 15.0% on 14, B2GP-PLYP-D3(BJ) 5.4% on 14, CCSD(T) 1.2% on 14.", "On 16 measured thresholds of dissociative ionisation (of halomethanes, three hydrides and three carbonyls), ωB97M-V is off by a mean of 0.25 eV (2.1%), which passes the limit of 3% that was set beforehand, as do its trends. It had no case like this one, so this counts as unchecked.", "Vertical affinities and the other thresholds have no check of their own."], "check_of_the_search": "120 of these molecules, of up to 25 atoms, were drawn at random and calculated again from other starts, with twice the search. Of 63 main-group ones, 59 kept their ionisation energies and adiabatic affinity within 0.05 eV (about 0.5% of an ionisation energy), and in 1 a value changed by over 0.2 eV or only one search found the ion. Of 57 with a transition metal, 54 kept their ionisation energies and adiabatic affinity within 0.05 eV (about 0.5% of an ionisation energy), and in none a value changed by over 0.2 eV or only one search found the ion.", "check_in_a_second_code": "Psi4 1.11 repeated ωB97M-V's single points for 56 small molecules drawn at random, from its own first guess and with no search for the electronic state. Of 99 adiabatic ionisation energies and affinities, 88 agree within 0.02 eV (about 0.2% of an ionisation energy, or 1% of an affinity), and 9 differ by over 0.1 eV. In 8 of those Psi4's total energies are the higher, as they would be if it stopped in a higher state. The median difference is 0.3 meV. ", "doubts": ["Some of these results are doubtful; see the notes after them."], "ionisation": {"vertical_ionisation_energy": {"eV": {"ωB97M-V": 7.49, "PBE0-D3(BJ)": 7.59, "r²SCAN-D4": 7.66, "B2GP-PLYP-D3(BJ)": 7.8, "CCSD(T)": 7.76}, "agreement": "They agree on its sign, and span 0.31 eV (4% of ωB97M-V's).", "of_which_eV": {"spin–orbit": -0.17}}, "adiabatic_ionisation_energy": {"eV": {"ωB97M-V": 7.28, "PBE0-D3(BJ)": 7.45, "r²SCAN-D4": 7.55, "B2GP-PLYP-D3(BJ)": 7.65, "CCSD(T)": 7.57}, "agreement": "They agree on its sign, and span 0.37 eV (5% of ωB97M-V's).", "of_which_eV": {"zero-point": 0.01, "spin–orbit": -0.18}}, "the_ion's_relaxation_from_the_neutral's_structure_in_ωB97M-V_eV": -0.21, "the_orbital_that_is_emptied_in_ωB97M-V": {"percent_on": {"Ir 5d": 82, "Ir 6s": 13}, "rms_radius_Å": 1.3, "without_that_electron_it_is_a": "doublet"}}, "attachment": {"vertical_electron_affinity": {"eV": {"ωB97M-V": 0.94, "PBE0-D3(BJ)": 1.01, "r²SCAN-D4": 1.11, "B2GP-PLYP-D3(BJ)": 1.05, "CCSD(T)": 1.04}, "agreement": "They agree on its sign, and span 0.17 eV (18% of ωB97M-V's).", "of_which_eV": {"spin–orbit": 0.01}}, "adiabatic_electron_affinity": {"eV": {"ωB97M-V": 1.15, "PBE0-D3(BJ)": 1.22, "r²SCAN-D4": 1.35, "B2GP-PLYP-D3(BJ)": 1.25, "CCSD(T)": 1.25}, "agreement": "They agree on its sign, and span 0.20 eV (17% of ωB97M-V's).", "of_which_eV": {"zero-point": 0.06, "spin–orbit": 0.01}}, "anion's_vertical_detachment_energy": {"eV": {"ωB97M-V": 1.3, "PBE0-D3(BJ)": 1.35, "r²SCAN-D4": 1.43, "B2GP-PLYP-D3(BJ)": 1.38, "CCSD(T)": 1.36}, "agreement": "They agree on its sign, and span 0.13 eV (10% of ωB97M-V's).", "of_which_eV": {"spin–orbit": 0.0}}, "the_ion's_relaxation_from_the_neutral's_structure_in_ωB97M-V_eV": -0.15, "the_extra_electron's_orbital_in_the_relaxed_anion_in_ωB97M-V": {"percent_on": {"C 2p": 38, "Ir 6s": 24, "Ir 5d": 22, "O 2p": 5, "beyond the free atoms' filled and partly filled shells": 11}, "rms_radius_Å": 2.1, "without_that_electron_it_is_a": "singlet"}}, "breaking": {"a_threshold_is": "The least energy that an electron has to bring, for two parts at rest in their lowest forms. An ion can appear later than that, since no barrier or rate of breaking is calculated, and attachment happens only at the molecule's resonances, which aren't calculated either. A negative threshold means that the step gives out energy. To break a bond into neutrals or an ion pair, an electron usually has to excite the molecule first, which can take several eV more than the energy given. Only the breaks that are listed were calculated, and another, such as one within a ligand or the loss of H2 or HX, may need less.", "breaks": [{"parts": [{"species": "Ir(CO)", "name": "carbonyliridium", "spins": {"Ir(CO)": "doublet", "Ir(CO)⁺": "triplet", "Ir(CO)⁻": "singlet"}, "in_ωB97M-V_eV": {"adiabatic ionisation energy": 8.41, "adiabatic electron affinity": 0.89}}, {"species": "allyl", "name": "allyl radical", "spins": {"allyl": "doublet", "allyl⁺": "singlet", "allyl⁻": "singlet"}, "in_ωB97M-V_eV": {"adiabatic ionisation energy": 8.01, "adiabatic electron affinity": 0.49}}], "thresholds": [{"bond dissociation energy at 0 K": "Ir(allyl)(CO) → Ir(CO) + allyl", "eV": {"ωB97M-V": 2.88, "PBE0-D3(BJ)": 2.95, "r²SCAN-D4": 2.88, "B2GP-PLYP-D3(BJ)": 3.14, "CCSD(T)": 3.02}, "agreement": "They agree on its sign, and span 0.26 eV (9% of ωB97M-V's).", "of_which_eV": {"zero-point": -0.14, "spin–orbit": -0.27}}, {"dissociative ionisation": "e⁻ + Ir(allyl)(CO) → Ir(CO)⁺ + allyl + 2 e⁻", "eV": {"ωB97M-V": 11.29, "PBE0-D3(BJ)": 11.52, "r²SCAN-D4": 11.61, "B2GP-PLYP-D3(BJ)": 11.9, "CCSD(T)": 11.7}, "agreement": "They agree on its sign, and span 0.61 eV (5% of ωB97M-V's).", "of_which_eV": {"zero-point": -0.14, "spin–orbit": -0.3}, "dissociation_energy_of_Ir(allyl)(CO)⁺_into_these_in_ωB97M-V_eV": 4.01}, {"dissociative ionisation": "e⁻ + Ir(allyl)(CO) → Ir(CO) + allyl⁺ + 2 e⁻", "eV": {"ωB97M-V": 10.89, "PBE0-D3(BJ)": 11.14, "r²SCAN-D4": 11.18, "B2GP-PLYP-D3(BJ)": 11.11, "CCSD(T)": 11.11}, "agreement": "They agree on its sign, and span 0.29 eV (3% of ωB97M-V's).", "of_which_eV": {"zero-point": -0.08, "spin–orbit": -0.27}, "dissociation_energy_of_Ir(allyl)(CO)⁺_into_these_in_ωB97M-V_eV": 3.61}, {"dissociative attachment": "e⁻ + Ir(allyl)(CO) → Ir(CO)⁻ + allyl", "eV": {"ωB97M-V": 1.99, "PBE0-D3(BJ)": 1.77, "r²SCAN-D4": 1.6, "B2GP-PLYP-D3(BJ)": 1.66, "CCSD(T)": 1.58}, "agreement": "They agree on its sign, and span 0.41 eV (21% of ωB97M-V's).", "of_which_eV": {"zero-point": -0.14, "spin–orbit": 0.09}, "dissociation_energy_of_Ir(allyl)(CO)⁻_into_these_in_ωB97M-V_eV": 3.13}, {"dissociative attachment": "e⁻ + Ir(allyl)(CO) → Ir(CO) + allyl⁻", "eV": {"ωB97M-V": 2.39, "PBE0-D3(BJ)": 2.55, "r²SCAN-D4": 2.54, "B2GP-PLYP-D3(BJ)": 2.67, "CCSD(T)": 2.55}, "agreement": "They agree on its sign, and span 0.28 eV (12% of ωB97M-V's).", "of_which_eV": {"zero-point": -0.22, "spin–orbit": -0.27}, "dissociation_energy_of_Ir(allyl)(CO)⁻_into_these_in_ωB97M-V_eV": 3.54}, {"ion pair": "e⁻ + Ir(allyl)(CO) → Ir(CO)⁻ + allyl⁺ + e⁻", "eV": {"ωB97M-V": 10.0, "PBE0-D3(BJ)": 9.96, "r²SCAN-D4": 9.91, "B2GP-PLYP-D3(BJ)": 9.63, "CCSD(T)": 9.67}, "agreement": "They agree on its sign, and span 0.37 eV (4% of ωB97M-V's).", "of_which_eV": {"zero-point": -0.08, "spin–orbit": 0.09}}]}, {"parts": [{"species": "Ir(allyl)", "name": "(allyl)iridium", "spins": {"Ir(allyl)": "singlet", "Ir(allyl)⁺": "doublet", "Ir(allyl)⁻": "doublet"}, "in_ωB97M-V_eV": {"adiabatic ionisation energy": 6.85, "adiabatic electron affinity": 0.65}}, {"species": "CO", "name": "carbon monoxide", "spins": {"CO": "singlet", "CO⁺": "doublet"}, "in_ωB97M-V_eV": {"adiabatic ionisation energy": 14.21}, "notes": ["No form of CO⁻ was found that holds its electron and lies less than 1 eV above CO, in ωB97X-D3(BJ) and without zero-point energy."]}], "thresholds": [{"bond dissociation energy at 0 K": "Ir(allyl)(CO) → Ir(allyl) + CO", "eV": {"ωB97M-V": 2.45, "PBE0-D3(BJ)": 2.77, "r²SCAN-D4": 2.94, "B2GP-PLYP-D3(BJ)": 2.7, "CCSD(T)": 2.45}, "agreement": "They agree on its sign, and span 0.49 eV (20% of ωB97M-V's).", "of_which_eV": {"zero-point": -0.1, "spin–orbit": -0.01}}, {"dissociative ionisation": "e⁻ + Ir(allyl)(CO) → Ir(allyl)⁺ + CO + 2 e⁻", "eV": {"ωB97M-V": 9.3, "PBE0-D3(BJ)": 9.71, "r²SCAN-D4": 9.94, "B2GP-PLYP-D3(BJ)": 9.81, "CCSD(T)": 9.57}, "agreement": "They agree on its sign, and span 0.64 eV (7% of ωB97M-V's).", "of_which_eV": {"zero-point": -0.08, "spin–orbit": -0.2}, "dissociation_energy_of_Ir(allyl)(CO)⁺_into_these_in_ωB97M-V_eV": 2.02}, {"dissociative ionisation": "e⁻ + Ir(allyl)(CO) → Ir(allyl) + CO⁺ + 2 e⁻", "eV": {"ωB97M-V": 16.66, "PBE0-D3(BJ)": 16.75, "r²SCAN-D4": 16.77, "B2GP-PLYP-D3(BJ)": 16.73, "CCSD(T)": 16.45}, "agreement": "They agree on its sign, and span 0.32 eV (2% of ωB97M-V's).", "of_which_eV": {"zero-point": -0.1, "spin–orbit": -0.01}, "dissociation_energy_of_Ir(allyl)(CO)⁺_into_these_in_ωB97M-V_eV": 9.38}, {"dissociative attachment": "e⁻ + Ir(allyl)(CO) → Ir(allyl)⁻ + CO", "eV": {"ωB97M-V": 1.8, "PBE0-D3(BJ)": 2.02, "r²SCAN-D4": 2.09, "B2GP-PLYP-D3(BJ)": 1.98, "CCSD(T)": 1.65}, "agreement": "They agree on its sign, and span 0.44 eV (24% of ωB97M-V's).", "of_which_eV": {"zero-point": -0.14, "spin–orbit": -0.06}, "dissociation_energy_of_Ir(allyl)(CO)⁻_into_these_in_ωB97M-V_eV": 2.95}, {"ion pair": "e⁻ + Ir(allyl)(CO) → Ir(allyl)⁻ + CO⁺ + e⁻", "eV": {"ωB97M-V": 16.01, "PBE0-D3(BJ)": 16.0, "r²SCAN-D4": 15.92, "B2GP-PLYP-D3(BJ)": 16.0, "CCSD(T)": 15.65}, "agreement": "They agree on its sign, and span 0.36 eV (2% of ωB97M-V's).", "of_which_eV": {"zero-point": -0.14, "spin–orbit": -0.06}}]}], "notes": ["In ωB97M-V the lowest dissociative ionisation here is e⁻ + Ir(allyl)(CO) → Ir(allyl)⁺ + CO + 2 e⁻, at 9.30 eV. It's the lowest in the other methods too.", "In ωB97M-V the lowest dissociative attachment here is e⁻ + Ir(allyl)(CO) → Ir(allyl)⁻ + CO, at 1.80 eV. Another is lower in PBE0-D3(BJ), r²SCAN-D4, B2GP-PLYP-D3(BJ) and CCSD(T)."]}, "structures": [{"species": "Ir(allyl)(CO)", "spin": "singlet", "in_ωB97X-D3(BJ)": {"parts": [{"part": "Ir", "count": 1, "Hirshfeld_charge_e": 0.09}, {"part": "allyl", "count": 1, "distances_Å": {"Ir–C": [2.05, 2.115, 2.204]}, "Hirshfeld_charge_e": -0.01}, {"part": "CO", "count": 1, "distances_Å": {"Ir–C": 1.863}, "Hirshfeld_charge_e": -0.08}], "angles_degrees": {"C–Ir–allyl": [132]}, "zero_point_energy_eV": 2.171, "atoms_Å": "Ir 0.000 0.000 0.000; C 1.383 0.690 -1.346; C 2.088 0.310 -0.145; C 1.935 -1.016 0.283; H 1.365 1.745 -1.602; H 1.413 0.027 -2.210; H 2.507 1.064 0.514; H 2.295 -1.302 1.265; H 1.861 -1.818 -0.449; C -1.397 1.125 -0.502; O -2.180 1.886 -0.853"}}, {"species": "Ir(allyl)(CO)⁺", "spin": "doublet", "⟨S²⟩_in_ωB97M-V": 0.75, "spins_relaxed": ["doublet", "quartet"], "starts_relaxed": {"by the learned potential": 28, "by DFT": 3}, "in_ωB97X-D3(BJ)": {"parts": [{"part": "Ir", "count": 1, "Hirshfeld_charge_e": 0.47, "Hirshfeld_spin": 0.98}, {"part": "allyl", "count": 1, "distances_Å": {"Ir–C": [2.072, 2.17, 2.236]}, "Hirshfeld_charge_e": 0.36, "Hirshfeld_spin": 0.01}, {"part": "CO", "count": 1, "distances_Å": {"Ir–C": 1.951}, "Hirshfeld_charge_e": 0.17, "Hirshfeld_spin": 0.01}], "angles_degrees": {"C–Ir–allyl": [140]}, "zero_point_energy_eV": 2.184, "atoms_Å": "Ir 0.000 0.000 0.000; C 1.412 0.687 -1.351; C 2.153 0.131 -0.240; C 1.891 -1.189 0.096; H 1.462 1.756 -1.524; H 1.306 0.088 -2.256; H 2.647 0.792 0.467; H 2.239 -1.593 1.040; H 1.641 -1.915 -0.677; C -1.621 0.952 -0.523; O -2.515 1.528 -0.887"}}, {"species": "Ir(allyl)(CO)⁻", "spin": "doublet", "⟨S²⟩_in_ωB97M-V": 0.76, "spins_relaxed": ["doublet", "quartet"], "starts_relaxed": {"by the learned potential": 24, "by DFT": 3}, "in_ωB97X-D3(BJ)": {"parts": [{"part": "Ir", "count": 1, "Hirshfeld_charge_e": -0.24, "Hirshfeld_spin": 0.64}, {"part": "allyl", "count": 1, "distances_Å": {"Ir–C": [2.126, 2.146, 2.215]}, "Hirshfeld_charge_e": -0.42, "Hirshfeld_spin": 0.18}, {"part": "CO", "count": 1, "distances_Å": {"Ir–C": 1.822}, "Hirshfeld_charge_e": -0.34, "Hirshfeld_spin": 0.17}], "angles_degrees": {"C–Ir–allyl": [139]}, "zero_point_energy_eV": 2.114, "atoms_Å": "Ir 0.000 0.000 0.000; C 1.544 -0.215 1.574; C 1.109 -1.474 1.056; C 1.207 -1.741 -0.339; H 1.365 -0.001 2.622; H 2.440 0.247 1.160; H 0.503 -2.127 1.680; H 0.756 -2.658 -0.711; H 2.083 -1.414 -0.898; C -1.297 -0.041 -1.278; O -2.147 -0.171 -2.075"}}], "notes_on_the_results": {"doubts": ["ωB97M-V is 0.41 eV from CCSD(T) for e⁻ + Ir(allyl)(CO) → Ir(CO)⁺ + allyl + 2 e⁻ (and over 0.35 eV for 2 more thresholds), so the main value is unsure.", "CCSD(T) is unsure, since its triples move it by 0.70 eV for e⁻ + Ir(allyl)(CO) → Ir(CO)⁺ + allyl + 2 e⁻."]}, "run_times": ["ωB97X-D3(BJ) relaxations of a neutral species, with its vibrations, and its single points in four functionals and with spin–orbit coupling, and its ions at that structure, its Hartree–Fock orbitals and its dipole in small fields, in PySCF (11 atoms): 909 s on 8 vCPUs (Intel Xeon).", "CCSD(T) in a quadruple-zeta basis, in PySCF, 12 runs (9 to 11 atoms): 155 to 6,134 s each on 16 vCPUs (AMD EPYC, Intel Xeon).", "search over the ions' shapes, conformers and spins, with the learned potential OrbMol-v2, 4 runs (3 to 11 atoms): 16 to 47 s each on 4 vCPUs (AMD EPYC).", "ωB97X-D3(BJ) relaxations of a cation, with its vibrations, and its single points in four functionals and with spin–orbit coupling, in PySCF (11 atoms): 1,079 s on 8 vCPUs (AMD EPYC).", "ωB97X-D3(BJ) relaxations of an anion, with its vibrations, and its single points in four functionals and with spin–orbit coupling, in PySCF (11 atoms): 1,110 s on 8 vCPUs (AMD EPYC).", "search over shapes, conformers and spins, with the learned potential OrbMol-v2 (3 atoms): 11 s on 4 vCPUs (Intel Xeon).", "ωB97X-D3(BJ) relaxations of a neutral species, with its vibrations, and its single points in four functionals and with spin–orbit coupling, and its ions at that structure, its Hartree–Fock orbitals and its dipole in small fields, in PySCF, 4 runs (2 to 9 atoms): 21 to 764 s each on 4 vCPUs (AMD EPYC).", "CCSD(T) in a quadruple-zeta basis, in PySCF, 6 runs (3 atoms): 80 to 166 s each on 8 vCPUs (AMD EPYC, Intel Xeon).", "ωB97X-D3(BJ) relaxations of a cation, with its vibrations, and its single points in four functionals and with spin–orbit coupling, in PySCF, 4 runs (2 to 9 atoms): 26 to 554 s each on 4 vCPUs (AMD EPYC).", "ωB97X-D3(BJ) relaxations of an anion, with its vibrations, and its single points in four functionals and with spin–orbit coupling, in PySCF, 3 runs (3 to 9 atoms): 205 to 911 s each on 4 vCPUs (AMD EPYC).", "CCSD(T) in a quadruple-zeta basis, in PySCF, 5 runs (2 to 8 atoms): 7 to 119 s each on 4 vCPUs (AMD EPYC).", "ωB97X-D3(BJ) relaxations of an anion, in PySCF (2 atoms): 14 s on 4 vCPUs (AMD EPYC)."]}